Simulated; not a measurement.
{"formula": "Y2Ni3CuSn4", "space_group": "P-4m2", "property": "relaxed structure and formation energy", "method": {"name": "r²SCAN", "program": "dft", "known_error": "On alloys and other crystals with few anions or none in our tests, it missed measured formation enthalpies by 0.05 eV per atom and volumes by 1.5% on average. Its competing phases and elements may have used any of our builds. Put on one zero, their energies agreed within 0.13 meV per atom in nine of ten, but about one magnetic run in fifty ended in another state."}, "notes": ["A learned potential took the relaxation's first steps, and DFT finished it. No distortion of lower symmetry was looked for, except any that an order of spins or orbitals brings, so the crystal may be unstable against one.", "The values with spin–orbit coupling rest on a further run, with no atom moved. All the others leave it out.", "The hull is built from a list of measured and predicted phases of these elements, in the same method. Most of those were relaxed by a learned potential and then loosely by DFT, which in a few left the potential's cell as it was.", "In our tests the cohesive energies of 22 transition metals missed by 0.4 eV per atom on average, and a compound carries its elements' errors in proportion.", "The states at the Fermi level are averaged over about 0.1 eV.", "A label such as Ni1 counts that element's sites, in the structure's order.", "The formation energy is relative to hcp Y (ferromagnetic in r²SCAN, unlike the real metal; the moments lower that metal by about 40 meV per Y atom), ferromagnetic fcc Ni, fcc Cu and grey Sn.", "Our list of phases has no other structure of this formula, so none was compared.", "r²SCAN puts grey tin, the reference for Sn, about 0.1 eV per atom too far below white tin, the metal (against the real difference in Mehl et al., arXiv:2010.07168). So a metal's formation energy can be about 0.1 eV too high for each Sn atom, as our fit to measured intermetallics also finds, with a wide scatter. That changes its energy above the hull only where elemental Sn is a competing phase."], "values": {"formation_energy_eV_per_atom": -0.481, "energy_above_hull_meV_per_atom": 28, "cohesive_energy_eV_per_atom": 4.39, "band_gap_eV": 0.0, "states_at_fermi_level_per_eV_per_atom": 0.41, "unenhanced_sommerfeld_coefficient_mJ_per_K2_per_mol_of_atoms": 0.96, "density_g_per_cm3": 7.68, "volume_Å3_per_atom": 19.29, "magnetic_order": "none", "formation_energy_with_spin_orbit_eV_per_atom": -0.481, "band_gap_with_spin_orbit_eV": 0.0, "states_at_fermi_level_with_spin_orbit_per_eV_per_atom": 0.41, "dimensions_of_bonding": 3, "is_polar": false, "nearest_neighbours_Å": {"Ni–Sn": 2.46, "Cu–Sn": 2.55, "Y–Sn": 3.27}, "neighbours": {"Y": "8 Sn (4 at 3.27 and 4 at 3.43 Å), 6 Ni (2 at 3.29 and 4 at 3.35 Å) and 2 Cu at 3.29 Å [1 more Sn at 3.81 Å]", "Ni1": "4 Sn at 2.55 Å, 4 Cu at 3.07 Å and 4 Y at 3.29 Å", "Ni2": "5 Sn (1 at 2.46 and 4 at 2.54 Å) and 4 Y at 3.35 Å", "Cu": "4 Sn at 2.55 Å, 4 Ni at 3.07 Å and 4 Y at 3.29 Å", "Sn1 and Sn2": "4 Ni at 2.54 Å, 4 Sn at 3.07 Å and 4 Y at 3.43 Å [distorted cuboctahedron]", "Sn3": "3 Ni (1 at 2.46 and 2 at 2.55 Å), 2 Cu at 2.55 Å and 4 Y at 3.27 Å [1 more Y at 3.81 Å]"}, "lowest_mixture_of_other_formulas": [{"formula": "Ni6Sn5", "space_group": "C2/c", "share_of_atoms": 0.367, "formation_energy_eV_per_atom": -0.226, "structure_is_from": "our own calculations"}, {"formula": "YCuSn", "space_group": "F-43m", "share_of_atoms": 0.3, "formation_energy_eV_per_atom": -0.681, "structure_is_from": "our own calculations"}, {"formula": "YNiSn", "space_group": "Pnma", "share_of_atoms": 0.2, "formation_energy_eV_per_atom": -0.708, "structure_is_from": "the Materials Project"}, {"formula": "YNiSn2", "space_group": "Pnma", "share_of_atoms": 0.133, "formation_energy_eV_per_atom": -0.6, "structure_is_from": "the Materials Project"}], "energy_above_that_mixture_meV_per_atom": 28}, "structure": {"cell": {"a": 4.341, "c": 10.237}, "sites": [["Y", "2g", 0, 0.5, 0.2409], ["Ni", "1a", 0, 0, 0], ["Ni", "2g", 0, 0.5, 0.6284], ["Cu", "1b", 0.5, 0.5, 0], ["Sn", "1c", 0.5, 0.5, 0.5], ["Sn", "1d", 0, 0, 0.5], ["Sn", "2g", 0, 0.5, 0.8688]], "relaxed_in": "r²SCAN", "before_relaxation": {"source": "a guess, made by putting other elements into a known structure and scaling its cell", "space_group": "P-4m2", "cell": {"a": 4.38, "c": 10.131}, "sites": [["Y", "2g", 0, 0.5, 0.2501], ["Ni", "1a", 0, 0, 0], ["Ni", "2g", 0, 0.5, 0.62], ["Cu", "1b", 0.5, 0.5, 0], ["Sn", "1c", 0.5, 0.5, 0.5], ["Sn", "1d", 0, 0, 0.5], ["Sn", "2g", 0, 0.5, 0.8702]]}}, "notes_on_the_results": {"notes": ["No lower state came from starting with parallel or opposed spins."]}, "run_times": {"relaxation_and_ground_state": ["The learned potential PET-OMat, first guess at the structure, which DFT may not use (10 atoms): 10 s on 4 vCPUs (AMD EPYC).", "r²SCAN single point, 9 runs (10 atoms): from 13 s (200 k-points, light settings) to 28 s (486 k-points) on 4 vCPUs (AMD EPYC), summing to 3.0 min.", "r²SCAN single point, 3 runs (20 atoms, spin-polarised, light settings): from 19 s (100 k-points) to 31 s (128 k-points) on 16 vCPUs (AMD EPYC), summing to 71 s.", "r²SCAN relaxation (10 atoms, 196 k-points, 5 steps): 35 s on 4 vCPUs (AMD EPYC).", "r²SCAN single point with band energies (10 atoms, 256 k-points, bands at 126 k-points): 15 s on 16 vCPUs (AMD EPYC).", "r²SCAN single point with density of states (10 atoms, 147 k-points, 1,176-point k-mesh for the density of states): 15 s on 16 vCPUs (AMD EPYC).", "r²SCAN+SOC single point with density of states (10 atoms, 147 k-points, 1,176-point k-mesh for the density of states): 46 s on 16 vCPUs (AMD EPYC).", "Together these used 54 vCPU-minutes."]}}